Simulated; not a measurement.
{"formula": "NaSn2(AsO4)3", "space_group": "R-3c", "property": "relaxed structure and formation energy", "method": {"name": "r²SCAN", "program": "dft", "known_error": "On oxides and halides in our tests, it missed measured formation enthalpies by 0.07 eV per atom and volumes by 1% on average. Its competing phases and elements may have used any of our builds. Put on one zero, their energies agreed within 0.13 meV per atom in nine of ten, but about one magnetic run in fifty ended in another state."}, "notes": ["A learned potential took the relaxation's first steps, and DFT finished it. No distortion of lower symmetry was looked for, except any that an order of spins or orbitals brings, so the crystal may be unstable against one.", "The values with spin–orbit coupling rest on a further run, with no atom moved. All the others leave it out.", "The hull is built from a list of measured and predicted phases of these elements, in the same method. Most of those were relaxed by a learned potential and then loosely by DFT, which in a few left the potential's cell as it was.", "A label such as O1 counts that element's sites, in the structure's order.", "Through its 6 O, Na shares faces with 2 Sn, and corners with 6 As. Through its 6 O, Sn shares a face with 1 Na, and corners with 6 As. Through its 4 O, As shares corners with 2 Na and 4 Sn.", "The gap in r²SCAN is typically 20 to 30% too narrow, by our tests."], "structure": {"cell": {"a": 9.017, "c": 22.728}, "sites": [["Na", "6b", 0, 0, 0], ["Sn", "12c", 0, 0, 0.1431], ["As", "18e", 0.2904, 0, 0.25], ["O", "36f", 0.0239, 0.1813, 0.9165], ["O", "36f", 0.0232, 0.2031, 0.1882]], "relaxed_in": "r²SCAN", "before_relaxation": {"source": "a calculated one from the Materials Cloud three-dimensional crystals database, as copied in the data set Massive Atomic Diversity", "space_group": "R-3c", "cell": {"a": 9.072, "c": 23.004}, "sites": [["Na", "6b", 0, 0, 0], ["Sn", "12c", 0, 0, 0.1439], ["As", "18e", 0.2901, 0, 0.25], ["O", "36f", 0.0255, 0.1792, 0.9163], ["O", "36f", 0.0312, 0.2081, 0.1871]]}}, "values": {"formation_energy_eV_per_atom": -1.589, "energy_above_hull_meV_per_atom": 6, "cohesive_energy_eV_per_atom": 4.38, "band_gap_eV": 2.92, "gap_is_direct": true, "least_direct_gap_eV": 2.92, "density_g_per_cm3": 4.22, "volume_Å3_per_atom": 14.82, "magnetic_order": "none", "formation_energy_with_spin_orbit_eV_per_atom": -1.585, "band_gap_with_spin_orbit_eV": 2.92, "least_direct_gap_with_spin_orbit_eV": 2.92, "dimensions_of_bonding": 3, "is_polar": false, "nearest_neighbours_Å": {"As–O": 1.67, "Sn–O": 2.02, "Na–O": 2.44}, "neighbours": {"Na": "6 O at 2.44 Å", "Sn": "6 O (3 at 2.02 and 3 at 2.05 Å) [SnO₆ octahedron, angles 81 to 96°]", "As": "4 O (2 at 1.67 and 2 at 1.68 Å) [AsO₄ tetrahedron, angles 103 to 116°]", "O1": "1 As at 1.68 Å, 1 Sn at 2.05 Å (As–O–Sn 139°) and 1 Na at 2.44 Å", "O2": "1 As at 1.67 Å and 1 Sn at 2.02 Å (As–O–Sn 151°)"}, "shortest_distances_of_other_pairs_Å": {"Na–Sn": 3.25}, "lowest_mixture_of_other_formulas": [{"formula": "SnAs2O7", "space_group": "P2_1/c", "share_of_atoms": 0.556, "formation_energy_eV_per_atom": -1.457, "structure_is_by_analogy": true}, {"formula": "NaSnO(AsO4)", "space_group": "C2/c", "share_of_atoms": 0.444, "formation_energy_eV_per_atom": -1.75, "structure_is_from": "Alexandria"}], "energy_above_that_mixture_meV_per_atom": -2}, "notes_on_the_results": {"notes": ["The formation energy is relative to bcc Na, grey Sn, black As (not its usual form) and O₂ molecules.", "The crystal lies 6 meV per atom above another structure of this formula, one built by analogy with a form of NaSn₂P₃O₁₂, in space group R-3. That structure has a formation energy of −1.595 eV per atom and 14.4 Å³ per atom, and is listed with 36 atoms in its primitive cell. On its own mesh of k-points, that structure's gap is 3.4 eV in r²SCAN.", "No moments survive from a start with parallel spins.", "The band gap is direct, at Γ."]}, "run_times": {"relaxation_and_ground_state": ["The learned potential PET-MAD, first guess at the structure, which DFT may not use (36 atoms): 15 s on 4 vCPUs (AMD EPYC).", "r²SCAN single point, 2 runs (36 atoms, 16 k-points): 11 s and 28 s (spin-polarised) on 4 vCPUs (AMD EPYC).", "r²SCAN single point (36 atoms, 4×4×4 k-mesh): 11 s on 16 vCPUs (AMD EPYC).", "r²SCAN relaxation (36 atoms, 16 k-points, 6 steps): 12 s on 16 vCPUs (AMD EPYC).", "r²SCAN single point with band energies (36 atoms, 16 k-points, bands at 35 k-points): 17 s on 16 vCPUs (AMD EPYC).", "r²SCAN single point with band energies (36 atoms, 16 k-points, bands at 3 k-points): 14 s on 4 vCPUs (AMD EPYC).", "r²SCAN+SOC single point with band energies (36 atoms, 16 k-points, bands at 8 k-points): 22 s on 16 vCPUs (AMD EPYC).", "Together these used 21 vCPU-minutes."]}}